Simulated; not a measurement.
{"formula": "YAg6Al2", "space_group": "P4/mmm", "property": "orbital make-up of the electronic states", "method": {"name": "r²SCAN, with Löwdin's projections of the states", "program": "our DFT code", "known_error": "In our tests on 61 crystals, our DFT code and VASP agreed within 0.05 eV on a centre and 1 point on a share nine times in ten, but another choice of orbitals often changes a share by 10 to 60% of itself, and typically moves a centre by 0.1 eV, or by 0.3 for an early metal's d and 0.7 for a metal's p."}, "notes": ["Our DFT code projects the states on free atoms' orbitals, made orthogonal by Löwdin's method, and our own script averages over energy, so counts and shares are approximate.", "A shell's centre is the mean energy of the middle 80% of its filled states, over all its element's atoms, and its marks are the means around their 10% and 90% points. Its count includes its share of the bonds, so a formally empty shell has one too.", "Energies are from the Fermi level, and states are counted down to −12 eV, or −17 for Y 4d and Al 3p. A shell may have gaps between its marks, so its centre is a mean and needn't be a level. Weight in a distant band can pull a mark far out, and the centre too.", "Densities of states are of both spins, and are converged to about 5%, except beside narrow peaks and in dips. Those at the Fermi level are averaged over about 0.1 eV, so beside a steep edge they take in its tail.", "The rest of the states lies in shells that aren't named, such as most elements' outer s, or in no orbital, as between the atoms. Most metals' empty p shells aren't projected on, so their neighbours' counts and shares take in part of that weight.", "The d shell of Y is wide enough to take in part of the neighbours' states, so its weight in the filled states and at the Fermi level can be too high."], "structure": {"cell": {"a": 4.247, "c": 9.363}, "sites": [["Y", "1a", 0, 0, 0], ["Ag", "1b", 0, 0, 0.5], ["Ag", "1d", 0.5, 0.5, 0.5], ["Ag", "4i", 0, 0.5, 0.2907], ["Al", "2h", 0.5, 0.5, 0.1333]], "relaxed_in": "r²SCAN", "starting_structure": "a calculated one from the Alexandria database"}, "values": {"filled_shells": {"Y 4d": {"electrons_per_atom": 2.1, "centre_eV": -1.94, "lower_mark_eV": -5.9, "upper_mark_eV": -0.2}, "Ag 4d": {"electrons_per_atom": 9.8, "centre_eV": -5.04, "lower_mark_eV": -6.3, "upper_mark_eV": -3.7}, "Al 3p": {"electrons_per_atom": 2.6, "centre_eV": -2.81, "lower_mark_eV": -6.3, "upper_mark_eV": -0.5}}, "states_at_the_fermi_level_per_eV_per_atom": 0.43, "mean_states_per_eV_per_atom_in_ranges_from_the_fermi_level": {"−1.5 to 0 eV": 0.38, "−0.3 to 0 eV": 0.41, "0 to 0.3 eV": 0.43, "0 to 1.5 eV": 0.35}, "shares_at_the_fermi_level_percent": {"Al 3p": 29, "Y 4d": 29, "Ag 4d": 8, "the rest": 34}, "states_at_the_fermi_level_per_eV_per_atom_of_its_element": {"Y 4d": 1.1, "Ag 4d": 0.054, "Al 3p": 0.56}}, "ground_state": {"method": "r²SCAN", "program": "our DFT code", "energy_above_hull_meV_per_atom": 58, "magnetic_order": "none"}, "notes_on_the_results": {"notes": ["Within 1.5 eV of the Fermi level the density of states, per eV and atom and averaged over about 0.1 eV, is highest (0.44) at +0.15 eV. Within 1.5 eV of the Fermi level it is lowest (0.28) at the upper end of that range."]}, "run_times": {"this_property": ["Our DFT code, r²SCAN single point with density of states (9 atoms, 324 k-points, 1,792-point k-mesh for the density of states): 15 s on 16 vCPUs (AMD EPYC)."]}}